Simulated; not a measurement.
{"formula": "NaZnPO4", "space_group": "P2_1/c", "property": "point defect", "of": {"defect": "F on O's site", "site": ["O", "4e", 0.4164, 0.1745, 0.0701]}, "method": {"name": "r²SCAN supercell at one k-point, searched from several starting structures in PBEsol, corrected for its size, and set against HSE06's band edges", "program": "VASP 6.6.1, with our DFT code for the band edges and the permittivity, and pydefect 0.10.1 for the correction"}, "notes": ["The remaining notes are on the crystal's structure and ground state.", "The gap in r²SCAN is typically 20 to 30% too narrow, by our tests."], "caution": "Some of these results are doubtful; see the notes after them.", "values": {"host_band_gap_eV": 5.87, "stable_charges": [1, -1], "transition_levels": [{"charges": "+1/-1", "above_valence_band_eV": 3.97, "below_conduction_band_eV": 1.9}], "formation_energy_with_fermi_level_at_valence_band_top_eV": {"+1": -2.27, "0": 2.47, "-1": 5.68}, "formation_energy_with_fermi_level_in_mid_gap_eV": 0.67, "growth_for_these_energies": {"favours_the_defect": "most", "chemical_potentials_from_elements_at_0_K_eV": {"F": -3.72, "O": -3.25}, "in_equilibrium_with": ["solid ZnP₂ from the Materials Project", "solid Na₂ZnF₄ (structure by analogy)", "solid Zn₂(PO₄)F (structure by analogy)", "solid Na₂ZnP₂O₇ from the Materials Project"]}}, "structure": {"cell": {"a": 5.201, "b": 9.957, "c": 8.991, "beta": 124.95}, "sites": [["Na", "4e", 0.2007, 0.1164, 0.4841], ["Zn", "4e", 0.3019, 0.6699, 0.5068], ["P", "4e", 0.4202, 0.0983, 0.2195], ["O", "4e", 0.1126, 0.1265, 0.202], ["O", "4e", 0.3055, 0.6441, 0.087], ["O", "4e", 0.4164, 0.1745, 0.0701], ["O", "4e", 0.4724, 0.553, 0.714]], "relaxed_in": "r²SCAN", "starting_structure": "a calculated one from the Materials Project"}, "ground_state": {"method": "r²SCAN", "program": "our DFT code", "energy_above_hull_meV_per_atom": 0, "magnetic_order": "none"}, "notes_on_the_results": {"notes": ["Charges from +1 to −1 were calculated, in a supercell of 112 atoms whose images lie 12.4 Å apart. There, at one mean-value k-point, away from Γ, VASP relaxed 13 defect structures with PBEsol, and then, with r²SCAN, the best at each charge that the defect held. A relaxation stops, often at its first step in the second functional, once it is predicted to gain under 4 meV more in the first or 8 meV in the second, and that gain is counted. One that runs out of steps may have up to 50 meV left. The size correction (after Kumagai and Oba) uses a static permittivity of 4.7 to 5.8 by axis. Of three sites it is on the one that is lowest at a charge of +1, by 0.06 and 0.09 eV in PBEsol. Its other charges were started only there, and on another site its levels may differ. Of the four sites that O has, only three were calculated.", "Aligned by the mean electrostatic potential, HSE06's valence-band top lies 0.89 eV below r²SCAN's, and its conduction-band bottom 0.39 eV above r²SCAN's, whose gap is 4.58 eV with the supercell's settings. Unless it is said below, a deep level stays put while those edges move, so its depth changes by that edge's shift.", "The level (+1/−1) takes more than one electron at once (negative U), and there the charge 0 lies 0.77 eV higher.", "At a charge of +1, it has 1 P at 1.62 Å, 1 Zn at 2.40 Å and 1 Na at 2.46 Å, where O had 1 P at 1.53 Å, 1 Zn at 1.95 Å and 1 Na at 2.28 Å. At a charge of −1, it has 2 Zn at 2.14 to 2.39 Å and 1 Na at 2.22 Å, where O had 1 P at 1.53 Å, 1 Zn at 1.95 Å and 1 Na at 2.28 Å (of which 1 P is now 3.12 Å away), and lies 2.0 Å off the site.", "F₂ and O₂ are taken as no richer than at 1000 K and 1 bar, and all else is at 0 K. With the Fermi level less than 2.27 eV above the valence-band top, or less than 0.19 eV below the conduction-band bottom, its energy is below zero, so it would form until it had pushed the Fermi level back.", "At a charge of −1 it has moved so far that it is really an interstitial beside a vacancy. Only the nearest neighbours are listed, so longer bonds may be left out. HSE06 often makes so wide a gap too narrow, by a few tenths of an eV or, in the widest, by over 2 eV, so levels may lie further from one edge or both than is given, and one just inside the true gap may be missed. The edges' error also passes into the formation energies of charged states, and of those with a shallow or localised carrier.", "Another form of this crystal is 1 meV per atom lower, so this one may be unstable to a distortion that this supercell can't hold."], "on_the_method": {"known_error": "Twenty donors' levels were 0.15 eV from measured ones on average, but the seven deeper than 0.1 eV were 0.4 off and the worst 1.4; formation energies were 0.5 eV off for Schottky and Frenkel pairs, nearly all in halides, and a like calculation of neutral oxygen vacancies was 0.8 eV off."}}, "run_times": {"this_property": ["Our DFT code, r²SCAN single point (28 atoms, 24 k-points): 13 s on 4 vCPUs (AMD EPYC).", "Our DFT code, HSE06 single point with band energies (28 atoms, 12 k-points, bands at 2 k-points): 97 s on 16 vCPUs (AMD EPYC).", "Our DFT code, r²SCAN single point with band energies (28 atoms, 72 k-points, bands at 4 k-points): 10 s on 16 vCPUs (AMD EPYC).", "Our DFT code, r²SCAN DFPT Γ-point phonons, permittivity and Born charges with their ground state (28 atoms, 24 k-points, further k-points of its own for the field's response): 45 s on 16 vCPUs (AMD EPYC).", "pydefect, finite-size charge corrections, 12 runs: 2 to 3 s each on 4 vCPUs (AMD EPYC), summing to 27 s.", "Its runs, timed or not, include those on the perfect crystal, and any on an element, but not those behind its hull of competing phases."]}}